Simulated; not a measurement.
{"formula": "SrFe12B6", "space_group": "R-3m", "property": "orbital make-up of the electronic states", "method": {"name": "r²SCAN, with Löwdin's projections of the states", "program": "our DFT code", "known_error": "In our tests on 61 crystals, our DFT code and VASP agreed within 0.05 eV on a centre and 1 point on a share nine times in ten, but another choice of orbitals often changes a share by 10 to 60% of itself, and typically moves a centre by 0.1 eV, or by 0.3 for an early metal's d and 0.7 for a metal's p."}, "notes": ["Our DFT code projects the states on free atoms' orbitals, made orthogonal by Löwdin's method, and our own script averages over energy, so counts and shares are approximate.", "A shell's centre is the mean energy of the middle 80% of its filled states, over all its element's atoms, and its marks are the means around their 10% and 90% points. Its count includes its share of the bonds, so a formally empty shell has one too.", "Energies are from the Fermi level, and states are counted down to −12 eV, or −17 for B 2p. A shell may have gaps between its marks, so its centre is a mean and needn't be a level. Weight in a distant band can pull a mark far out, and the centre too.", "Densities of states are of both spins, and are converged to about 5%, except beside narrow peaks and in dips. Those at the Fermi level are averaged over about 0.1 eV, so beside a steep edge they take in its tail.", "The rest of the states lies in shells that aren't named, such as most elements' outer s, or in no orbital, as between the atoms. Most metals' empty p shells aren't projected on, so their neighbours' counts and shares take in part of that weight.", "The empty d shell of Sr is projected on for the shares, and not for the counts.", "The d shell of Sr is wide enough to take in part of the neighbours' states, so its weight at the Fermi level can be too high.", "The remaining notes are on the crystal's structure and ground state.", "r²SCAN puts the magnetic metals Cr, Fe and Co too low in energy beside many of their compounds, so one that has been made can seem unstable, most of all where that element is among its competing phases.", "r²SCAN can give a metal moments that are too large, or that the real one lacks, and can choose the wrong order."], "values": {"filled_shells": {"Fe 3d": {"electrons_per_atom": 6.7, "centre_eV": -2.88, "lower_mark_eV": -5.2, "upper_mark_eV": -1.0}, "B 2p": {"electrons_per_atom": 2.8, "centre_eV": -4.07, "lower_mark_eV": -6.4, "upper_mark_eV": -1.5}}, "states_at_the_fermi_level_per_eV_per_atom": 0.51, "mean_states_per_eV_per_atom_in_ranges_from_the_fermi_level": {"−1.5 to 0 eV": 0.67, "−0.3 to 0 eV": 0.5, "0 to 0.3 eV": 0.56, "0 to 1.5 eV": 0.77}, "shares_at_the_fermi_level_percent": {"Fe 3d": 74, "B 2p": 14, "Sr 4d": 3, "the rest": 8}, "states_at_the_fermi_level_per_eV_per_atom_of_its_element": {"Sr 4d": 0.33, "Fe 3d": 0.59, "B 2p": 0.23}}, "structure": {"cell": {"a": 9.724, "c": 7.501}, "sites": [["Sr", "3a", 0, 0, 0], ["Fe", "18g", 0.3707, 0, 0.5], ["Fe", "18h", 0.0896, 0.9104, 0.3668], ["B", "18h", 0.1501, 0.8499, 0.619]], "relaxed_in": "r²SCAN", "starting_structure": "a guess, made by putting other elements into another crystal's structure, and relaxing or resizing it with learned potentials"}, "ground_state": {"method": "r²SCAN", "program": "our DFT code", "energy_above_hull_meV_per_atom": 119, "magnetic_order": "ferromagnetic"}, "notes_on_the_results": {"notes": ["Within 1.5 eV of the Fermi level the density of states, per eV and atom and averaged over about 0.1 eV, is highest (1.08) at +1.05 eV. Within 1.5 eV of the Fermi level it is lowest (0.44) at −0.35 eV."]}, "run_times": {"this_property": ["Our DFT code, r²SCAN single point with density of states, 2 runs (19 atoms, 7×7×7 k-mesh, 12×12×12 k-mesh for the density of states, spin-polarised): 73 s to 2.5 min each on 16 vCPUs.", "Of these, the runs added for the analysis of the shells (methods run: r²SCAN) used 40 vCPU-minutes.", "Of these, the runs added for the analysis of the Fermi level (methods run: r²SCAN) used 19 vCPU-minutes.", "A calculation may also rest on runs that weren't added for it."]}}